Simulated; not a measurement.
{"formula": "Sr6ZnBi2", "space_group": "P-62m", "property": "plasma frequency and Fermi velocity", "method": {"name": "r²SCAN+rVV10", "program": "The DFT code and BoltzTraP2 26.3.1", "known_error": "In our tests on 28 metals, its plasma frequencies missed the measured ones by 13% in the median and were mostly too high, most of all in the magnets Fe and FeSn, at 1.7 and 2.6 times the measured."}, "notes": ["BoltzTraP2 interpolated the bands from 70 irreducible k-points. The sums over the Fermi surface are at 300 K, without spin–orbit coupling. The plasma frequency is Drude's, unscreened. All electrons are taken to have one mean free path λ, which isn't calculated. Correlations that make electrons heavier are left out.", "These are the figures of the magnetic order that is given, and can change much with that order.", "The remaining notes are on the crystal's structure and ground state.", "r²SCAN+rVV10 can give a metal moments that are too large, or that the real one lacks, and can choose the wrong order."], "values": {"plasma_frequency_eV": 1.58, "rms_fermi_velocity_1e5_m_per_s": 2.66, "resistivity_times_mean_free_path_1e-16_ohm_m2": 64.4, "lowest_plasma_frequency_eV": 1.31, "highest_plasma_frequency_eV": 2.01, "resistivity_times_mean_free_path_along_best_axis_1e-16_ohm_m2": 42.7, "resistivity_times_mean_free_path_along_worst_axis_1e-16_ohm_m2": 86.3, "spin_polarisation_of_current_percent": 24}, "structure": {"cell": {"a": 8.918, "c": 4.983}, "sites": [["Sr", "3f", 0.4106, 0, 0], ["Sr", "3g", 0.7475, 0, 0.5], ["Zn", "1a", 0, 0, 0], ["Bi", "2d", "1/3", "2/3", 0.5]], "relaxed_in": "r²SCAN+rVV10", "starting_structure": "a calculated one from the Alexandria database"}, "ground_state": {"method": "r²SCAN+rVV10", "program": "dft", "energy_above_hull_meV_per_atom": 43, "magnetic_order": "ferromagnetic"}, "notes_on_the_results": {"notes": ["The plasma frequency is 1.31 eV in the ab plane and 2.01 along c, with a root mean square of 1.58.", "The resistivity times λ is 86.3 × 10⁻¹⁶ Ω m² in the ab plane and 42.7 along c, with a harmonic mean of 64.4.", "The mean plasma frequency is 1.24 eV for the majority spin and 0.97 eV for the minority spin, which add in squares. In these sums the two spins have 0.46 and 0.06 states per eV and atom, with root-mean-square velocities of 2.22 and 4.98 × 10⁵ m/s. With one relaxation time, the current's spin polarisation is 24%, in favour of the majority spin."]}, "run_times": {"this_property": ["r²SCAN+rVV10 single point with band energies, 3 runs (9 atoms, 360 k-points, spin-polarised): from 34 s (bands at 36 k-points) to 80 s (bands at 320 k-points) on 16 vCPUs (AMD EPYC), summing to 2.5 min.", "BoltzTraP2, band interpolation and Boltzmann transport, 2 runs (9 atoms, 8 bands): 4 s (36 irreducible k-points) and 4 s (70 irreducible k-points) on 4 vCPUs (AMD EPYC).", "Together these used 40 vCPU-minutes."]}}